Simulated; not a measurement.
{"formula": "NaInI4", "space_group": "P2_1/c", "property": "electric field gradients and quadrupole couplings", "method": {"name": "r²SCAN+rVV10", "program": "dft", "known_error": "In our tests on 74 crystals, 83 quadrupole couplings of various elements lay typically 10% from the measured ones, and within 25% four times in five, though small ones can be far off."}, "notes": ["The gradients are for atoms at rest. Vzz is the tensor's principal value of largest size. A coupling is the size of eQVzz/h, for the isotope's tabulated quadrupole moment Q (Stone, IAEA, INDC(NDS)-0833, 2021). A site's number counts its element's sites in the structure's order.", "Spin–orbit coupling is left out, which can move the gradients at and beside In and I. In our tests it moved some heavy elements' by next to nothing, and Bi's in Bi₂Se₃ by over half.", "The remaining notes are on the crystal's structure and ground state.", "The gap of a halide in r²SCAN+rVV10 is typically 25 to 35% too narrow, by our tests.", "With spin–orbit coupling a gap in r²SCAN+rVV10 is usually too narrow, so it needn't be nearer the real one than the gap without."], "caution": "Some of these results are doubtful; see the notes after them.", "structure": {"cell": {"a": 8.474, "b": 7.546, "c": 15.389, "beta": 92.57}, "sites": [["Na", "4e", 0.1443, -0.001, 0.3718], ["In", "4e", 0.3021, 0.688, 0.0986], ["I", "4e", 0.0556, 0.6498, 0.6803], ["I", "4e", 0.1928, 0.1534, 0.5684], ["I", "4e", 0.3239, 0.6609, 0.4391], ["I", "4e", 0.4319, 0.2041, 0.2971]], "relaxed_in": "r²SCAN+rVV10", "starting_structure": "a measured one from the Crystallography Open Database"}, "values": {"sites": {"Na": {"Vzz_1e21_V_per_m2": 0.186, "asymmetry": 0.84, "isotope": "23Na", "quadrupole_coupling_size_MHz": 0.467, "highest_NQR_line_MHz": 0.26}, "In": {"Vzz_1e21_V_per_m2": -4.3, "asymmetry": 0.89, "isotope": "115In", "quadrupole_coupling_size_MHz": 80.2, "highest_NQR_line_MHz": 12.5}, "I1": {"Vzz_1e21_V_per_m2": 48.5, "asymmetry": 0.23, "Vzz_axis": "towards a neighbouring In", "isotope": "127I", "quadrupole_coupling_size_MHz": 808, "highest_NQR_line_MHz": 240}, "I2": {"Vzz_1e21_V_per_m2": 49.0, "asymmetry": 0.06, "Vzz_axis": "towards a neighbouring In", "isotope": "127I", "quadrupole_coupling_size_MHz": 815, "highest_NQR_line_MHz": 244}, "I3": {"Vzz_1e21_V_per_m2": 58.3, "asymmetry": 0.18, "Vzz_axis": "towards a neighbouring In", "isotope": "127I", "quadrupole_coupling_size_MHz": 969, "highest_NQR_line_MHz": 289}, "I4": {"Vzz_1e21_V_per_m2": 61.4, "asymmetry": 0.16, "Vzz_axis": "towards a neighbouring In", "isotope": "127I", "quadrupole_coupling_size_MHz": 1021, "highest_NQR_line_MHz": 305}}}, "ground_state": {"method": "r²SCAN+rVV10", "program": "dft", "energy_above_hull_meV_per_atom": 0, "magnetic_order": "none"}, "notes_on_the_results": {"notes": ["By Löwdin's projections, I2's p orbital along the axis of Vzz holds 1.53 electrons, and the two across it 1.90 each on average; I3's p orbital along the axis of Vzz holds 1.49 electrons, and the two across it 1.91 each on average; I4's p orbital along the axis of Vzz holds 1.48 electrons, and the two across it 1.91 each on average. These counts move charge from anions to cations, so they compare only between sites with like neighbours, and to about 0.03 electron. In our tests such counts followed large changes of a gradient, but not always those of about 10%.", "Where the asymmetry is near 1, Vzz's sign and axis say little.", "The remaining notes are on the crystal's structure and ground state.", "The ground state's band edges weren't searched for again with spin–orbit coupling, so its gap with that may be too wide."]}, "run_times": {"this_property": ["r²SCAN+rVV10 single point with electric field gradients (24 atoms, 48 k-points): 26 s on 16 vCPUs (AMD EPYC).", "r²SCAN+rVV10 single point (24 atoms, 48 k-points): 46 s on 16 vCPUs (AMD EPYC).", "Together these used 19 vCPU-minutes."]}}